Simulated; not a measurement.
{"formula": "Si3N4", "space_group": "P31c", "property": "point defect", "of": {"defect": "Sn on Si's site", "site": ["Si", "6c", 0.082, 0.5125, 0]}, "method": {"name": "HSE06 supercell at one k-point, with the atoms relaxed from where r²SCAN left them after a search in PBEsol, and corrected for its size, with r²SCAN's changes of energy in a larger supercell of 168 atoms", "program": "VASP 6.6.1, with our DFT code for the band gap and the permittivities, and pydefect 0.10.1 for the correction", "known_error": "This sort of defect wasn't checked systematically, but donors' levels deeper than 0.1 eV were 0.3 eV from measured ones on average, and anion vacancies' 0.5 eV; those tests had no larger supercell and no relaxation in the hybrid. This method failed a later check on impurities of many sorts, though it would have passed without the cases in Ge. It missed 11 of 52 measured levels, and we allowed at most a fifth. With each missed one put at a band edge, it was off by 17% of the gap on average, and a guess of mid-gap by 24%. That leaves out 54 more, which it hadn't settled or hadn't been run for. Of the 33 in hosts other than Ge it missed 2, and was off by 9%, against that guess's 24%."}, "notes": ["An electron that might trap itself beside it wasn't sought. Only the nearest neighbours are listed, so longer bonds may be left out. An element's sites are numbered in the order in which the structure lists them.", "The remaining notes are on the crystal's structure and ground state.", "The gap in r²SCAN is typically 20 to 30% too narrow, by our tests."], "caution": "Some of these results are doubtful; see the notes after them.", "structure": {"cell": {"a": 7.752, "c": 5.62}, "sites": [["Si", "6c", 0.082, 0.5125, 0], ["Si", "6c", 0.0863, 0.8329, 0.2921], ["N", "2a", 0, 0, 0.2927], ["N", "2b", "1/3", "2/3", 0.9444], ["N", "6c", 0.0034, 0.6852, 0.0386], ["N", "6c", 0.0455, 0.3902, 0.2727]], "relaxed_in": "r²SCAN", "starting_structure": "a calculated one from the Materials Project"}, "values": {"host_band_gap_eV": 6.13, "stable_charges": [0, -2], "further_charges_may_be_stable": true, "transition_levels": [{"charges": "0/-2", "above_valence_band_eV": 4.52, "below_conduction_band_eV": 1.61}]}, "ground_state": {"method": "r²SCAN", "program": "our DFT code", "energy_above_hull_meV_per_atom": 0, "magnetic_order": "none"}, "notes_on_the_results": {"notes": ["Charges from +2 to −2 were calculated, in a supercell of 84 atoms whose images lie 9.6 Å apart. There, at one mean-value k-point, away from Γ, VASP relaxed 76 defect structures with PBEsol, and then, with r²SCAN, the best at each charge that the defect held. A relaxation stops, often at its first step in the second functional, once it is predicted to gain under 4 meV more in the first or 8 meV in the second, and that gain is counted. One that runs out of steps may have up to 50 meV left. The size correction (after Kumagai and Oba) uses a static permittivity of 7.6 to 7.8 by axis. Each of two sites of Si had its own search through the charges. The numbers here are for the site Si1, on which the defect costs least in r²SCAN, to within 0.1 eV, in mid-gap.", "VASP then relaxed the perfect cell and six of the defect's structures in HSE06, on the same lattice. The perfect cell's atoms moved by up to 0.01 Å, which gained 0.00 eV, and the defect's structures were given the same moves beforehand. The valence-band top is the perfect cell's highest level, moved by r²SCAN's step from its k-point to the true top, and the gap of 6.1 eV is HSE06's by our DFT code.", "The study in r²SCAN has these doubts. A hole traps itself beside it by 0.05 eV, and in the perfect crystal by perhaps 0.29 eV, so the defect hardly binds it, and the energy and levels at a charge of +1 aren't counted. The hybrid started only from its structures, so a level beside a charge of +1 isn't settled here either.", "With r²SCAN, VASP also relaxed the states that are stable or nearly so in a larger supercell, of 168 atoms whose images lie 13.4 Å apart, and corrected them likewise. That changed their energies by −0.01 eV at +1, −0.02 eV at 0, −0.04 eV at −1 and −0.10 eV at −2. HSE06 wasn't run in that cell, and its energies at those charges are given the same changes.", "As the Fermi level rises through the gap, the defect's charge goes from 0 to −2. (0/−2) lies 4.52 eV above the valence-band top and 1.61 eV below the conduction-band bottom. It takes more than one electron at once (negative U), and there the charge −1 lies 0.69 eV higher. No positive state was found to be stable in the gap (though the crossing (+1/0) lies only 0.34 eV inside the valence band).", "Counting from the valence-band top, the study from r²SCAN's energies, in the same gap, has (+1/0) at 0.05 eV; (0/−2) at 4.48 eV. That study's energy at a charge of +1 isn't plain r²SCAN's, whose self-interaction tends to spread a carrier. The trapped hole's energy is taken from its orbital, as calculated in the same structure without that carrier. Not all of that study's levels are settled.", "At a charge of 0, it has 4 N at 1.95 to 1.99 Å, where Si had 4 N at 1.74 Å. At a charge of −2, it has 3 N at 2.16 to 2.22 Å, where Si had 4 N at 1.74 Å (of which 1 N is now 3.67 Å away), and lies 1.8 Å off the site.", "The defect's own relaxation in HSE06 gained 0.02 eV at +2, 0.01 eV at +1, 0.00 eV at 0, 0.01 eV at −1 and 0.01 eV at −2.", "The levels on the other site are only for information, and are from r²SCAN's energies in the first supercell, counted from HSE06's valence-band top. On Si2 it costs 0.26 eV more in mid-gap, and has (+1/0) at 0.35 eV; (0/−2) at 4.99 eV; (−2/−3) at 5.16 eV; (−3/−4) at 5.36 eV.", "HSE06 often makes so wide a gap too narrow, by a few tenths of an eV or, in the widest, by over 2 eV, so levels may lie further from one edge or both than is given, and one just inside the true gap may be missed.", "Another form of this crystal is 3 meV per atom lower, so this one may be unstable to a distortion that this supercell can't hold.", "The functionals r²SCAN and HSE06 agree that this defect can turn negative (an acceptor level), and that it is stable at a charge of 0 and −2. A level counts here however deep it is, and needn't dope the crystal. Further charges may be stable in HSE06. The one level that can be compared is (0/−2): r²SCAN and HSE06 put it 73% and 74% of the way up their gaps, and differ by 1% of the gap. These results aren't independent: the hybrid starts from r²SCAN's structures and spins and tries no other charge, and r²SCAN takes HSE06's band edges. The defect wasn't calculated in DD-RSH-CAM.", "Across a series of dopants on Si's site in this crystal, r²SCAN, HSE06 and DD-RSH-CAM mostly agree on the trend of the levels that all three give as values. Among 11 dopants, 38 pairs of those levels have the same charges and lie at least 5% of the gap apart in some functional, and all three put 37 of these pairs in the same order. That leaves out any level that one of them doesn't settle, on which they may agree less. On whether a dopant can turn positive, negative, both or neither anywhere in the gap, they agree for 6 of the 7 whose stable charges all three give."]}, "run_times": {"this_property": ["Our DFT code, r²SCAN single point (28 atoms, 36 k-points): 8 s on 4 vCPUs (AMD EPYC).", "Our DFT code, HSE06 single point with band energies (28 atoms, 24 k-points, bands at 1 k-point): 51 s on 16 vCPUs (AMD EPYC).", "Our DFT code, r²SCAN single point with band energies (28 atoms, 80 k-points, bands at 4 k-points): 10 s on 4 vCPUs (AMD EPYC).", "Our DFT code, r²SCAN DFPT Γ-point phonons, permittivity and Born charges with their ground state (28 atoms, 36 k-points, further k-points of its own for the field's response): 52 s on 16 vCPUs (AMD EPYC).", "pydefect, finite-size charge corrections, 93 runs: 2 to 7 s each on 4 vCPUs, summing to 4.4 min.", "Its runs, timed or not, include those on the perfect crystal, and the semilocal search for the defect's structures."]}}